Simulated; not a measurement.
{"material": "Pd(001) on VB(101) (CrB structure)", "family": "metal films on borides", "design": {"metal": "Pd(001)", "substrate": "VB(101)"}, "interface": "Pd(001) on VB(101) (CrB structure)", "metal_structure": "fcc", "model": "A clean film on a clean face, at 0 K. It is strained to a common cell with at least six of its atoms to a layer, and never to a smaller one or a multiple of that, even where the two lattices match, so it usually meets the face at many different sites. The work of adhesion is the work to part them, or twice the metal's surface energy if that is less. The contact angle follows from it by the Young–Dupré equation.", "method": "r²SCAN+rVV10 with PAW at 450 eV, in the DFT code. The learned potential PET-MAD searched for the face's reconstruction and the film's placing, and DFT relaxed the lowest that it found, with the ceramic's lower half held and the film's outer layers rigid. There is no dipole correction. Each material's crystal and surface energy, and an insulator's band edges, were calculated once beforehand, and aren't among this design's timed runs.", "check_against_measurements": {"summary": "The work of adhesion was compared with published wetting, mostly read at second hand (Samsonov 1973, Passerone 2006 and 2007, and others). Nearly all is of liquid drops, whose works were divided by 0.78, the median ratio of the liquids' measured tensions to the calculated surface energies. On 18 pairs, changes were 1.21 J/m² off, against 1.36 for predicting none. All 18 were calculated to wet fully, though 13 were measured at over 90°, perhaps on oxidised faces. Each value is then twice the metal's surface energy, whatever the substrate. With one disputed pair, Cu on TiB₂, the method is no better than predicting no change. The height is unchecked. Those pairs are all on TiB₂, ZrB₂ and HfB₂, so the other borides are unchecked, as are films of Sb, Bi and compounds.", "properties": {"work of adhesion": {"bar": "missed, with an error in a change of 1.21 J/m² where at most 0.45 was allowed, and 55% of signs right where 80% were needed", "least_change_taken_as_resolved": "1.3 J/m²"}}}, "work_of_adhesion_J_per_m2": 4.2, "work_to_part_J_per_m2": 4.29, "work_to_part_before_sides_relax_J_per_m2": 4.99, "work_to_part_by_PET_MAD_J_per_m2": 3.75, "given_back_as_sides_relax_J_per_m2": {"film": 0.56, "ceramic": 0.14}, "contact_angle_degrees": 0, "metal_surface_energy_J_per_m2": 2.1, "ceramic_surface_energy_mean_of_both_faces_J_per_m2": 3.91, "first_layer_above_highest_ceramic_atom_angstrom": 1.55, "first_layer_to_nearest_ceramic_atom": {"Pd–V": {"least_angstrom": 2.38, "mean_angstrom": 2.57, "film_atoms": 9, "film_atoms_near_the_least": 6, "near_means_within_angstrom": 0.35}, "Pd–B": {"least_angstrom": 2.05, "mean_angstrom": 2.28, "film_atoms": 9, "film_atoms_near_the_least": 7, "near_means_within_angstrom": 0.35}}, "in_the_top_angstrom_of_a_cell_of_the_bare_face": "4 B and 2 V", "area_angstrom2": 67.6, "film_principal_strains": [0.0244, -0.0317], "angle_as_laid_between_film_shortest_in_plane_bond_and_face_shortest_repeat_degrees": 0.0, "k_mesh": [3, 3, 1], "crystals": ["VB is indexed in Cmcm, with a = 3.025 Å, b = 7.993 Å, c = 2.954 Å, as DFT relaxed it. It started from the Crystallography Open Database's entry 2107291, which PET-MAD relaxed first."], "structure_relaxed_by_PET_MAD": {"cell_angstrom": [[0.0, 7.993, 0.0], [-8.457, 0.0, 0.0], [0.0, 0.0, 26.134]], "elements": ["V", "V", "V", "V", "B", "B", "B", "B", "V", "V", "V", "V", "B", "B", "B", "B", "V", "V", "V", "V", "B", "B", "B", "B", "V", "V", "V", "V", "B", "B", "B", "B", "V", "V", "B", "B", "V", "V", "B", "B", "V", "V", "V", "V", "B", "B", "B", "B", "V", "V", "V", "V", "B", "B", "B", "B", "V", "V", "V", "V", "B", "B", "B", "B", "Pd", "Pd", "Pd", "Pd", "Pd", "Pd", "Pd", "Pd", "Pd", "Pd", "Pd", "Pd", "Pd", "Pd", "Pd", "Pd", "Pd", "Pd", "Pd", "Pd", "Pd", "Pd", "Pd", "Pd", "Pd", "Pd", "Pd", "Pd", "Pd", "Pd", "Pd", "Pd", "Pd", "Pd", "Pd", "Pd"], "positions_angstrom": [[-3.676, 5.207, 5.536], [-7.904, 5.207, 5.536], [-1.561, 6.782, 5.536], [-5.79, 6.782, 5.536], [-3.634, 7.44, 5.5], [-7.862, 7.44, 5.5], [-1.52, 4.549, 5.5], [-5.748, 4.549, 5.5], [-2.591, 1.156, 6.544], [-6.819, 1.156, 6.544], [-0.477, 2.84, 6.545], [-4.705, 2.84, 6.545], [-2.584, 3.463, 6.384], [-6.813, 3.463, 6.384], [-0.47, 0.533, 6.384], [-4.698, 0.533, 6.384], [-1.497, 5.187, 7.592], [-5.725, 5.187, 7.592], [-3.611, 6.803, 7.592], [-7.839, 6.803, 7.592], [-1.49, 7.508, 7.57], [-5.718, 7.508, 7.57], [-3.604, 4.482, 7.57], [-7.833, 4.482, 7.57], [-0.416, 1.181, 8.627], [-4.645, 1.181, 8.627], [-2.53, 2.816, 8.627], [-6.759, 2.816, 8.627], [-0.416, 3.495, 8.627], [-4.645, 3.495, 8.627], [-2.53, 0.502, 8.627], [-6.759, 0.502, 8.627], [-3.56, 5.186, 9.698], [-7.787, 5.18, 9.728], [-3.56, 7.486, 9.688], [-7.783, 7.482, 9.715], [-1.442, 6.806, 9.709], [-5.68, 6.808, 9.715], [-1.438, 4.509, 9.704], [-5.673, 4.507, 9.711], [-2.472, 1.172, 10.738], [-6.705, 1.16, 10.798], [-0.356, 2.825, 10.785], [-4.593, 2.823, 10.734], [-2.477, 3.509, 10.725], [-6.707, 3.497, 10.76], [-0.361, 0.489, 10.752], [-4.598, 0.492, 10.737], [-1.409, 5.16, 11.842], [-5.628, 5.166, 11.846], [-3.523, 6.813, 11.756], [-7.75, 6.834, 11.862], [-1.415, 7.472, 11.836], [-5.616, 7.49, 11.869], [-3.512, 4.514, 11.812], [-7.744, 4.495, 11.856], [-0.364, 1.161, 12.804], [-4.506, 1.218, 12.757], [-2.454, 2.813, 12.752], [-6.632, 2.81, 12.823], [-0.325, 3.462, 12.936], [-4.533, 3.472, 12.778], [-2.469, 0.534, 12.82], [-6.625, 0.52, 12.958], [-4.994, 4.35, 14.557], [-2.03, 4.304, 14.588], [-7.722, 5.075, 14.002], [-5.493, 1.72, 14.9], [-2.589, 1.473, 14.78], [-8.246, 2.387, 14.85], [-5.159, 6.968, 14.016], [-1.82, 6.879, 14.007], [-7.741, 7.693, 14.62], [-6.312, 5.983, 16.445], [-3.486, 5.843, 16.402], [-0.642, 5.888, 16.443], [-6.675, 3.379, 16.735], [-3.848, 3.162, 16.677], [-1.106, 3.258, 16.852], [-6.738, 0.592, 16.857], [-3.935, 0.413, 16.745], [-1.055, 0.51, 16.691], [-5.268, 4.562, 18.688], [-2.449, 4.562, 18.688], [-8.087, 4.562, 18.688], [-5.268, 1.897, 18.688], [-2.449, 1.897, 18.688], [-8.087, 1.897, 18.688], [-5.268, 7.226, 18.688], [-2.449, 7.226, 18.688], [-8.087, 7.226, 18.688], [-6.678, 5.894, 20.634], [-3.859, 5.894, 20.634], [-1.04, 5.894, 20.634], [-6.678, 3.23, 20.634], [-3.859, 3.23, 20.634], [-1.04, 3.23, 20.634], [-6.678, 0.565, 20.634], [-3.859, 0.565, 20.634], [-1.04, 0.565, 20.634]]}, "structure_relaxed_by_DFT": {"cell_angstrom": [[0.0, 7.993, 0.0], [-8.457, 0.0, 0.0], [0.0, 0.0, 26.134]], "elements": ["V", "V", "V", "V", "B", "B", "B", "B", "V", "V", "V", "V", "B", "B", "B", "B", "V", "V", "V", "V", "B", "B", "B", "B", "V", "V", "V", "V", "B", "B", "B", "B", "V", "V", "B", "B", "V", "V", "B", "B", "V", "V", "V", "V", "B", "B", "B", "B", "V", "V", "V", "V", "B", "B", "B", "B", "V", "V", "V", "V", "B", "B", "B", "B", "Pd", "Pd", "Pd", "Pd", "Pd", "Pd", "Pd", "Pd", "Pd", "Pd", "Pd", "Pd", "Pd", "Pd", "Pd", "Pd", "Pd", "Pd", "Pd", "Pd", "Pd", "Pd", "Pd", "Pd", "Pd", "Pd", "Pd", "Pd", "Pd", "Pd", "Pd", "Pd", "Pd", "Pd", "Pd", "Pd"], "positions_angstrom": [[-3.676, 5.207, 5.536], [-7.904, 5.207, 5.536], [-1.561, 6.782, 5.536], [-5.79, 6.782, 5.536], [-3.634, 7.44, 5.5], [-7.862, 7.44, 5.5], [-1.52, 4.549, 5.5], [-5.748, 4.549, 5.5], [-2.591, 1.156, 6.544], [-6.819, 1.156, 6.544], [-0.477, 2.84, 6.545], [-4.705, 2.84, 6.545], [-2.584, 3.463, 6.384], [-6.813, 3.463, 6.384], [-0.47, 0.533, 6.384], [-4.698, 0.533, 6.384], [-1.497, 5.187, 7.592], [-5.725, 5.187, 7.592], [-3.611, 6.803, 7.592], [-7.839, 6.803, 7.592], [-1.49, 7.508, 7.57], [-5.718, 7.508, 7.57], [-3.604, 4.482, 7.57], [-7.833, 4.482, 7.57], [-0.416, 1.181, 8.627], [-4.645, 1.181, 8.627], [-2.53, 2.816, 8.627], [-6.759, 2.816, 8.627], [-0.416, 3.495, 8.627], [-4.645, 3.495, 8.627], [-2.53, 0.502, 8.627], [-6.759, 0.502, 8.627], [-3.568, 5.183, 9.686], [-7.794, 5.177, 9.709], [-3.566, 7.49, 9.687], [-7.787, 7.486, 9.708], [-1.448, 6.807, 9.692], [-5.686, 6.811, 9.699], [-1.446, 4.503, 9.7], [-5.676, 4.5, 9.706], [-2.479, 1.175, 10.717], [-6.71, 1.167, 10.777], [-0.363, 2.815, 10.761], [-4.595, 2.815, 10.714], [-2.484, 3.518, 10.713], [-6.71, 3.498, 10.745], [-0.369, 0.483, 10.732], [-4.602, 0.48, 10.727], [-1.413, 5.166, 11.831], [-5.633, 5.171, 11.835], [-3.519, 6.807, 11.764], [-7.76, 6.821, 11.831], [-1.418, 7.47, 11.807], [-5.618, 7.482, 11.857], [-3.52, 4.516, 11.806], [-7.75, 4.489, 11.818], [-0.373, 1.156, 12.787], [-4.497, 1.207, 12.757], [-2.447, 2.818, 12.743], [-6.629, 2.824, 12.81], [-0.326, 3.447, 12.894], [-4.536, 3.475, 12.781], [-2.471, 0.524, 12.795], [-6.637, 0.515, 12.92], [-5.072, 4.386, 14.532], [-2.135, 4.296, 14.589], [-7.804, 5.032, 13.986], [-5.451, 1.753, 14.873], [-2.539, 1.512, 14.75], [-8.218, 2.338, 14.817], [-5.096, 7.031, 14.072], [-1.839, 6.887, 14.002], [-7.716, 7.664, 14.565], [-6.471, 5.955, 16.437], [-3.629, 5.864, 16.386], [-0.795, 5.903, 16.435], [-6.641, 3.357, 16.686], [-3.82, 3.186, 16.624], [-1.064, 3.262, 16.791], [-6.679, 0.574, 16.79], [-3.896, 0.432, 16.682], [-1.004, 0.522, 16.644], [-5.244, 4.564, 18.605], [-2.425, 4.564, 18.605], [-8.063, 4.564, 18.605], [-5.244, 1.9, 18.605], [-2.425, 1.9, 18.605], [-8.063, 1.9, 18.605], [-5.244, 7.229, 18.605], [-2.425, 7.229, 18.605], [-8.063, 7.229, 18.605], [-6.653, 5.896, 20.551], [-3.834, 5.896, 20.551], [-1.016, 5.896, 20.551], [-6.653, 3.232, 20.551], [-3.834, 3.232, 20.551], [-1.016, 3.232, 20.551], [-6.653, 0.568, 20.551], [-3.834, 0.568, 20.551], [-1.016, 0.568, 20.551]]}, "work_of_adhesion_is_capped": "The calculated work to part is larger than the metal's own work of cohesion, so the work of adhesion is the latter. The work to part is the interface's, and a margin of under about 0.1 J/m² doesn't settle which would break first.", "run_times": ["search of a film's placings with PET-MAD (100 atoms): 71 s on 16 vCPUs (Intel Xeon).", "r²SCAN+rVV10 relaxation of a slab, 5 runs (36 to 100 atoms): 31 to 316 s each on 16 vCPUs (AMD EPYC)."]}